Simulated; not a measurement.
{"formula": "MgCd2Se3", "space_group": "Imm2", "property": "Seebeck coefficient against doping and temperature", "of": {"carriers": "electrons"}, "method": {"name": "Boltzmann equation at a constant relaxation time, on HSE06's bands with spin–orbit coupling, as our own script fitted them to its levels and r²SCAN's", "program": "The DFT code and BoltzTraP2 26.3.1"}, "notes": ["BoltzTraP2 interpolated the bands from 252 k-points that symmetry leaves distinct, and misses further points near the edges by about 1 meV.", "Each mass is that of one parabolic band with as many electrons and the same conductivity or Seebeck coefficient.", "The values without an axis are for grains of all orientations side by side.", "While one sign of carrier conducts, the coefficient depends on how the relaxation time changes with energy, and not on its length. The second set of values has scattering in proportion to the density of states, which in doped crystals missed measurements by more, nearly always falling short, and sometimes had the wrong sign.", "The highest power factor is sought among the dopings of 10¹⁷ to 10²¹ per cm³ that give the coefficient the carriers' own sign, and leave the Fermi level within 0.5 eV of the gap.", "Doping only moves the Fermi level in the static crystal's bands, which is crude at 10²¹ per cm³. Phonon drag and polarons are left out, and whether the crystal can be so doped or so heated isn't calculated.", "The remaining notes are on the crystal's structure and ground state.", "The gap in r²SCAN+rVV10 is typically 20 to 30% too narrow, by our tests."], "caution": "Some of these results are doubtful; see the notes after them.", "values": {"net_doping_per_cm3": [1e+18, 1e+19, 1e+20, 1e+21], "seebeck_coefficient_microvolt_per_K": {"300 K": [-256, -95, -25, null], "600 K": [-346, -164, -50, null], "900 K": [-401, -212, -74, null]}, "seebeck_coefficient_with_scattering_by_density_of_states_microvolt_per_K": {"300 K": [-207, -61, -9, null], "600 K": [-292, -116, -19, null], "900 K": [-344, -158, -31, null]}, "seebeck_coefficient_by_axis_microvolt_per_K": {"a": {"300 K": [-256, -95, -25, null], "600 K": [-346, -163, -50, null], "900 K": [-401, -212, -74, null]}, "b": {"300 K": [-256, -95, -25, null], "600 K": [-346, -164, -50, null], "900 K": [-401, -212, -74, null]}, "c": {"300 K": [-256, -96, -25, null], "600 K": [-346, -164, -50, null], "900 K": [-401, -212, -74, null]}}, "conductivity_over_relaxation_time_1e18_per_ohm_m_s": {"300 K": [0.17, 1.7, 13, null], "600 K": [0.16, 1.6, 12, null], "900 K": [0.15, 1.5, 12, null]}, "conductivity_over_relaxation_time_by_axis_1e18_per_ohm_m_s": {"a": {"300 K": [0.18, 1.7, 13, null], "600 K": [0.17, 1.6, 13, null], "900 K": [0.16, 1.5, 13, null]}, "b": {"300 K": [0.17, 1.6, 12, null], "600 K": [0.16, 1.6, 12, null], "900 K": [0.15, 1.5, 12, null]}, "c": {"300 K": [0.17, 1.6, 12, null], "600 K": [0.16, 1.6, 12, null], "900 K": [0.15, 1.5, 12, null]}}, "fermi_level_above_the_conduction_band_bottom_eV": {"300 K": [-0.01, 0.1, 0.42, null], "600 K": [-0.08, 0.08, 0.42, null], "900 K": [-0.17, 0.04, 0.4, null]}, "conductivity_mass_in_electron_masses": {"300 K": [0.16, 0.17, 0.22, null], "600 K": [0.17, 0.18, 0.23, null], "900 K": [0.18, 0.19, 0.23, null]}, "seebeck_mass_in_electron_masses": {"300 K": [0.15, 0.16, 0.18, null], "600 K": [0.16, 0.16, 0.18, null], "900 K": [0.16, 0.16, 0.18, null]}, "highest_power_factor_over_relaxation_time_1e10_W_per_m_K2_s": {"300 K": 1.6, "600 K": 4.3, "900 K": 7.8}, "doping_at_that_power_factor_per_cm3": {"300 K": 5e+18, "600 K": 2e+19, "900 K": 3e+19}, "seebeck_coefficient_at_that_power_factor_microvolt_per_K": {"300 K": -131, "600 K": -135, "900 K": -134}, "gap_of_these_bands_eV": 2.05}, "structure": {"cell": {"a": 4.279, "b": 12.809, "c": 6.035}, "sites": [["Mg", "2a", 0, 0, 0], ["Cd", "4d", 0, 0.3343, 0.9967], ["Se", "2b", 0, 0.5, 0.7349], ["Se", "4d", 0, 0.1628, 0.7537]], "relaxed_in": "r²SCAN+rVV10", "starting_structure": "a calculated one from the Alexandria database"}, "ground_state": {"method": "r²SCAN+rVV10", "program": "dft", "energy_above_hull_meV_per_atom": 9, "magnetic_order": "none"}, "notes_on_the_results": {"notes": ["The bands are r²SCAN's, corrected by a fit to HSE06's own levels at 41 k-points. Near the edges the fit misses a point that is left out of it by about 1 meV, on average.", "The bands have a gap of 2.05 eV, against a gap of 1.64 eV in r²SCAN with spin–orbit coupling.", "Within 0.3 eV of their bottom, the conduction bands have minima at Γ (one valley).", "A null Seebeck coefficient at one doping is where the Fermi level would lie over 0.5 eV beyond the gap, which wasn't calculated."], "on_the_method": {"known_error": "In our only tests with gaps over 1 eV in r²SCAN, on three oxides and TiCoSb, whose gaps reach 2.2 eV, it fell short of all 14 measured coefficients, typically by a third."}}, "run_times": {"this_property": ["r²SCAN single point, 2 runs (6 atoms): 7 s (72 k-points) and 16 s (240 k-points) on 4 vCPUs.", "r²SCAN single point with band energies, 2 runs (6 atoms, 72 k-points): 9 s (bands at 4 k-points) and 18 s (bands at 78 k-points) on 4 vCPUs (AMD EPYC).", "r²SCAN+SOC single point with band energies, 3 runs (6 atoms, 72 k-points): from 17 s (bands at 48 k-points) to 31 s (bands at 131 k-points) on 16 vCPUs (AMD EPYC), summing to 69 s.", "r²SCAN+SOC single point with band energies, 3 runs (6 atoms, 72 k-points): from 26 s (bands at 13 k-points) to 39 s (bands at 4 k-points) on 4 vCPUs, summing to 98 s.", "Gaussian-process model of a hybrid's correction to the bands, 3 runs: 1 to 2 s each on 4 vCPUs (AMD EPYC), summing to 4 s.", "HSE06+SOC single point with band energies, 2 runs (6 atoms, 32 k-points, light settings): 97 s (bands at 12 k-points) and 2.4 min (bands at 18 k-points) on 16 vCPUs (AMD EPYC).", "BoltzTraP2, band interpolation and Boltzmann transport (6 atoms, 10 bands, 252 irreducible k-points): 14 s on 4 vCPUs (AMD EPYC).", "BoltzTraP2, band interpolation and search for valleys (6 atoms, 10 bands, 252 irreducible k-points): 11 s on 4 vCPUs (AMD EPYC).", "Together these used 94 vCPU-minutes."]}}